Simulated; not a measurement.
{"formula": "V4OF11", "space_group": "P1", "property": "band gap", "method": {"name": "HSE06, without phonons or spin–orbit coupling", "program": "dft", "known_error": "In our tests on seven magnetic oxides of Ti or V, HSE06's gap was 0.9 to 2.2 eV wider than the measured one."}, "notes": ["Whether the gap is direct is left open, since the calculated cell is nearly 2 copies of a smaller one, whose bands it folds together.", "Excitations within a partly filled d shell can absorb light far below this gap.", "The remaining notes are on the crystal's structure and ground state.", "r²SCAN+U can choose the wrong magnetic order, or give one to a crystal that really has none."], "values": {"band_gap_eV": 2.78, "gap_type": null, "least_direct_gap_eV": null, "sizes_of_the_largest_moments_within_atomic_spheres_μB": {"V": 1.54, "O": 0.17}}, "structure": {"cell": {"a": 5.106, "b": 5.336, "c": 7.325, "alpha": 85.84, "beta": 89.45, "gamma": 89.97}, "sites": [["V", "1a", 0, 0, 0], ["V", "1a", 0.0016, 0.0005, 0.502], ["V", "1a", 0.5019, 0.5004, -0.0003], ["V", "1a", 0.5124, 0.5006, 0.4781], ["O", "1a", 0.589, 0.5004, 0.259], ["F", "1a", 0.1208, 0.0021, 0.7541], ["F", "1a", 0.19, 0.3098, 0.4484], ["F", "1a", 0.1886, 0.6907, 0.0507], ["F", "1a", 0.307, 0.8102, 0.4453], ["F", "1a", 0.3135, 0.195, 0.0575], ["F", "1a", 0.3997, 0.4986, 0.7393], ["F", "1a", 0.6859, 0.8058, 0.9397], ["F", "1a", 0.6967, 0.1936, 0.5599], ["F", "1a", 0.8086, 0.6924, 0.5577], ["F", "1a", 0.8103, 0.3082, 0.9456], ["F", "1a", 0.8816, 0.9976, 0.2482]], "relaxed_in": "r²SCAN+U (U = 1 eV on V)", "starting_structure": "a calculated one from the Materials Project"}, "ground_state": {"method": "r²SCAN+U", "program": "dft", "energy_above_hull_meV_per_atom": 2, "band_gap_eV": 1.3, "magnetic_order": "ferromagnetic"}, "run_times": {"this_property": ["HSE06 single point with band energies (16 atoms, 32 k-points, bands at 1 k-point, spin-polarised): 85 s on 16 vCPUs (AMD EPYC)."]}}